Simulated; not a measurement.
{"formula": "C8H5ClN4", "space_group": "P-1", "property": "band gap", "method": {"name": "HSE06, without phonons or spin–orbit coupling, but for the values that name the coupling", "program": "dft", "known_error": ""}, "notes": ["Coordinates of k are in the reciprocal axes of the conventional cell."], "values": {"band_gap_eV": 3.89, "gap_type": "direct", "valence_top_at": "Γ", "conduction_bottom_at": "Γ", "least_direct_gap_eV": 3.89, "band_gap_with_spin_orbit_eV": 3.89}, "structure": {"cell": {"a": 3.658, "b": 9.909, "c": 11.19, "alpha": 103.35, "beta": 92.91, "gamma": 97.14}, "sites": [["C", "2i", 0.0322, 0.3094, 0.2514], ["C", "2i", 0.0396, 0.2598, 0.5614], ["C", "2i", 0.0445, 0.7639, 0.5725], ["C", "2i", 0.0997, 0.8368, 0.3735], ["C", "2i", 0.1815, 0.8124, 0.8163], ["C", "2i", 0.1972, 0.2997, 0.8018], ["C", "2i", 0.2638, 0.3795, 0.6306], ["C", "2i", 0.3259, 0.9067, 0.7508], ["H", "2i", 0.1525, 0.39, 0.208], ["H", "2i", 0.2336, 0.832, 0.9153], ["H", "2i", 0.2795, 0.9324, 0.4191], ["H", "2i", 0.3837, 0.4606, 0.5879], ["H", "2i", 0.502, 1.0037, 0.7957], ["N", "2i", 0.0239, 0.8168, 0.2524], ["N", "2i", 0.1034, 0.3346, 0.3732], ["N", "2i", 0.2604, 0.8831, 0.629], ["N", "2i", 0.3458, 0.4001, 0.7517], ["Cl", "2i", 0.3123, 0.322, 0.9576]], "relaxed_in": "r²SCAN+rVV10", "starting_structure": "a measured one from the Crystallography Open Database"}, "ground_state": {"method": "r²SCAN+rVV10", "program": "dft", "energy_above_hull_meV_per_atom": 319, "band_gap_eV": 2.92, "magnetic_order": "none"}, "notes_on_the_results": {"notes": ["The conduction bands are as low at the zone-boundary point k = (0.5, 0, −0.5), to within 0.01 eV.", "Spin–orbit coupling doesn't change the gap in r²SCAN on this structure, and so is taken not to change HSE06's.", "The remaining notes are on the crystal's structure and ground state.", "Its volume ends 6% smaller than in the measured structure from which it began. The calculation leaves out thermal and zero-point expansion."]}, "run_times": {"this_property": ["HSE06 single point with band energies (36 atoms, 24 k-points, bands at 6 k-points): 42 s on 16 vCPUs (Intel Xeon).", "r²SCAN single point, 2 runs (36 atoms): 5 s (24 k-points) and 22 s (108 k-points) on 16 vCPUs (Intel Xeon).", "r²SCAN single point with band energies, 2 runs (36 atoms, 24 k-points): 12 s (bands at 29 k-points) and 21 s (bands at 102 k-points) on 16 vCPUs (Intel Xeon).", "r²SCAN+SOC single point with band energies (36 atoms, 24 k-points, with a search for the band edges over many further k-points): 27 s on 16 vCPUs (Intel Xeon).", "Together these used 34 vCPU-minutes.", "Of these, the runs added for a study of the band edges with spin–orbit coupling (methods run: r²SCAN, r²SCAN+SOC) used 23 vCPU-minutes.", "A calculation may also rest on runs that weren't added for it."]}}